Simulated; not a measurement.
{"formula": "SrSiO3", "space_group": "P2_12_12_1", "property": "spin–orbit splittings at the band edges", "method": {"name": "r²SCAN with spin–orbit coupling", "program": "dft", "known_error": "In our tests on 11 semiconductors with no atom heavier than tellurium, r²SCAN's split-off energies were typically 5% under the measured ones (in Carrier and Wei, arXiv:cond-mat/0403409), while its gaps are usually too narrow, and its spin splittings have had only one test against measurement (Sakano et al., arXiv:1205.3005)."}, "notes": ["The bands, and so the gap, were made self-consistent with spin–orbit coupling, with no atom moved.", "Coordinates of k are in the reciprocal axes of the conventional cell.", "The remaining notes are on the crystal's structure and ground state.", "The gap in r²SCAN is typically 20 to 30% too narrow, by our tests."], "caution": "The crystal's structure or ground state is in some doubt; see the notes after the results.", "structure": {"cell": {"a": 4.415, "b": 5.367, "c": 11.998}, "sites": [["Sr", "4a", 0.2197, 0.1797, 0.3613], ["Si", "4a", 0.1724, 0.8109, 0.5759], ["O", "4a", 0.1947, 0.2812, 0.9521], ["O", "4a", 0.2342, 0.1035, 0.5886], ["O", "4a", 0.2519, 0.6266, 0.6761]], "relaxed_in": "r²SCAN", "starting_structure": "a calculated one from the Open Quantum Materials Database"}, "values": {"r²SCAN_gap_without_the_coupling_eV": 5.44, "r²SCAN_gap_with_the_coupling_eV": 5.44, "valence_top_at": "near k = (0.46, 0, 0.25)", "conduction_bottom_at": "Γ", "valence_spin_splitting_meV": 3, "conduction_spin_splitting_meV": 0, "conduction_spin_splitting_coefficient_α_eV_Å": "under 0.05"}, "ground_state": {"method": "r²SCAN", "program": "dft", "energy_above_hull_meV_per_atom": 45, "magnetic_order": "none"}, "notes_on_the_results": {"notes": ["Without the coupling, neither edge is a threefold level that lies clear of the other bands, so no split-off energy is given.", "Spins at the valence edge: the band's two branches lie 2.5 meV apart. The edge lies 0.144 Å⁻¹ from the zone-boundary point k = (0.5, 0, 0), where time reversal makes them meet, and 4.3 meV higher than the band there. That is more than the splitting, so the edge has been moved by something else, and no linear coefficient describes it.", "Spins at the conduction edge: the band's two branches lie within 1 meV of each other. Near Γ they have no splitting that is linear in k, or one with a coefficient under 0.05 eV Å.", "The remaining notes are on the crystal's structure and ground state.", "The crystal lies 45 meV per atom above another structure of this formula, a measured one (COD 2006166) in space group C2/c."]}, "run_times": {"this_property": ["r²SCAN+SOC single point with band energies (20 atoms, 40 k-points, with a search for the band edges over many further k-points): 79 s on 16 vCPUs (AMD EPYC)."]}}